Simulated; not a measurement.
{"formula": "YFe2Ni", "space_group": "R-3m", "property": "relaxed structure and formation energy", "method": {"name": "r²SCAN", "program": "dft", "known_error": "On magnetic metals in our tests, it missed measured formation enthalpies by 0.08 eV per atom and volumes by 2% on average. Its competing phases and elements may have used any of our builds. Put on one zero, their energies agreed within 0.13 meV per atom in nine of ten, but about one magnetic run in fifty ended in another state."}, "notes": ["A learned potential took the relaxation's first steps, and DFT finished it. No distortion of lower symmetry was looked for, except any that an order of spins or orbitals brings, so the crystal may be unstable against one.", "The hull is built from a list of measured and predicted phases of these elements, in the same method. Most of those were relaxed by a learned potential and then loosely by DFT, which in a few left the potential's cell as it was.", "In our tests the cohesive energies of 22 transition metals missed by 0.4 eV per atom on average, and a compound carries its elements' errors in proportion.", "The states at the Fermi level are averaged over about 0.1 eV.", "A label such as Y1 counts that element's sites, in the structure's order.", "Our list of phases has no other structure of this formula, so none was compared.", "r²SCAN puts the magnetic metals Cr, Fe and Co too low in energy beside many of their compounds, so one that has been made can seem unstable, most of all where that element is among its competing phases. In our tests, the formation energies of CoSb, Co₂P, Zr₂Co, HfCo₂, FeGe, FeSi and Cr₃Si lay about 0.1 to 0.2 eV per atom above measured ones, but those of Pt's alloys with Cr or Fe (CrPt₃, FePt, FePt₃ and Fe₃Pt) lay about as far below.", "r²SCAN can give a metal moments that are too large, or that the real one lacks, and can choose the wrong order."], "values": {"formation_energy_eV_per_atom": -0.089, "energy_above_hull_meV_per_atom": 98, "cohesive_energy_eV_per_atom": 4.61, "band_gap_eV": 0.0, "states_at_fermi_level_per_eV_per_atom": 0.72, "unenhanced_sommerfeld_coefficient_mJ_per_K2_per_mol_of_atoms": 1.7, "density_g_per_cm3": 7.0, "volume_Å3_per_atom": 15.38, "magnetic_order": "ferromagnetic", "kind_of_order_is_decided_in_this_method": true, "net_moment_μB_per_formula_unit": 5.1, "dimensions_of_bonding": 3, "is_polar": false, "nearest_neighbours_Å": {"Fe–Ni": 2.47, "Y–Ni": 2.92, "Y–Fe": 2.95}, "neighbours": {"Y1": "6 Ni at 2.92 Å, 12 Fe at 3.24 Å and 2 Y at 3.54 Å", "Y2": "9 Fe (6 at 2.95 and 3 at 3.12 Å), 3 Ni at 2.99 Å and 4 Y (3 at 3.17 and 1 at 3.54 Å)", "Fe": "3 Ni (1 at 2.47, 1 at 2.53 and 1 at 2.58 Å), 4 Fe (2 at 2.52 and 2 at 2.54 Å) and 5 Y (2 at 2.95, 1 at 3.12 and 2 at 3.24 Å) [icosahedron]", "Ni1": "6 Fe at 2.58 Å and 6 Y at 2.99 Å [icosahedron]", "Ni2": "6 Fe (3 at 2.47 and 3 at 2.53 Å), 3 Y at 2.92 Å and 3 Ni at 2.92 Å"}, "lowest_mixture_of_other_formulas": [{"formula": "YNi", "space_group": "Pnma", "share_of_atoms": 0.5, "formation_energy_eV_per_atom": -0.374, "structure_is_from": "the Materials Project"}, {"formula": "Fe", "share_of_atoms": 0.5}], "energy_above_that_mixture_meV_per_atom": 98}, "structure": {"cell": {"a": 5.06, "c": 24.97}, "sites": [["Y", "3a", 0, 0, 0], ["Y", "6c", 0, 0, 0.1419], ["Fe", "18h", 0.1673, 0.8327, 0.2521], ["Ni", "3b", 0, 0, 0.5], ["Ni", "6c", 0, 0, 0.3319]], "relaxed_in": "r²SCAN", "before_relaxation": {"source": "a calculated one from the Open Quantum Materials Database", "space_group": "R-3m", "cell": {"a": 4.999, "c": 24.872}, "sites": [["Y", "3a", 0, 0, 0], ["Y", "6c", 0, 0, 0.1418], ["Fe", "18h", 0.1663, 0.8337, 0.2518], ["Ni", "3b", 0, 0, 0.5], ["Ni", "6c", 0, 0, 0.3328]]}}, "notes_on_the_results": {"notes": ["The formation energy is relative to hcp Y (ferromagnetic in r²SCAN, unlike the real metal; the moments lower that metal by about 40 meV per Y atom), ferromagnetic bcc Fe and ferromagnetic fcc Ni."]}, "run_times": {"relaxation_and_ground_state": ["The learned potential PET-OMat, first guess at the structure, which DFT may not use (12 atoms): 13 s on 4 vCPUs (Intel Xeon).", "r²SCAN single point (12 atoms, 64 k-points, spin-polarised): 36 s on 4 vCPUs (Intel Xeon).", "r²SCAN relaxation, 3 runs (spin-polarised): from 33 s (12 atoms, 256 k-points, 6 steps) to 87 s (12 atoms, 242 k-points, 10 steps) on 16 vCPUs (Intel Xeon), summing to 2.7 min.", "r²SCAN single point, 5 runs (12 atoms, light settings): from 6 s (196 k-points) to 28 s (256 k-points, spin-polarised) on 4 vCPUs, summing to 96 s.", "r²SCAN single point, 9 runs (spin-polarised): from 10 s (24 atoms, 98 k-points, light settings) to 54 s (24 atoms, 256 k-points) on 16 vCPUs, summing to 4.3 min.", "r²SCAN single point with band energies (12 atoms, 500 k-points, bands at 150 k-points, spin-polarised): 41 s on 16 vCPUs (Intel Xeon).", "Together these used 2.2 vCPU-hours."]}}